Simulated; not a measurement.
{"step": "PH2* → PH* + H*", "face": "CoSi₂(111)", "about": "Part of a network of reactions for the thermal atomic layer deposition of CoSi2 on itself. The slab was cut from the crystal at rev-vdW-DF2's lattice (a = 5.349 Å), and is 10.7 Å thick, with its lowest 50% of atoms held and Si outermost. In rev-vdW-DF2 it had the lowest surface energy of 18 endings of 9 low-index faces that aren't polar, each in its smallest cell, at chemical potentials midway between those of the film's equilibria with its two neighbouring solids. In rev-vdW-DF2's tests of this slab with Cl, CO and an adatom, a finer k-mesh than the energies' moved an energy of adsorption by up to 0.02 eV (1.6%), a wider cell (where the site was the same) by 0.01 eV (1.2%), and more held layers by 0.09 eV (7.5%), where the percentages are of those energies' mean size.", "method": "Plane-wave PAW DFT in our DFT code. rev-vdW-DF2 made the structures and vibrations, from starts that learned potentials proposed, and r²SCAN+rVV10, optB88-vdW and RPBE are single points on those structures. optB88-vdW is close kin to rev-vdW-DF2, so their agreement shows little, and RPBE has no dispersion, so it binds large fragments too weakly. A star marks what is adsorbed. Each fragment is alone in its cell on a clean face, where a film that grows is crowded and rough. Energies are electronic, with no zero-point energy unless they say so. The slab is Co36Si72, with its lowest 54 atoms held, in a cell of 1.12 nm² by 27.5 Å, with a dipole correction. Its k-mesh is 2×2 shifted for structures and 3×3 shifted for energies, which are extrapolated from a Gaussian smearing of 0.2 eV. Each energy had a search for lower electronic states. rev-vdW-DF2's also tested for a magnet, and the other methods have spin only where it found one. Wavenumbers are with the slab held still, so by the reduced mass the stretch of a bond to one of its atoms is too low, by up to about half where that atom is much the lighter. Reactants and products are each at their lowest found, and apart, from runs that aren't among those timed here. Atoms count as bonded within 1.22 times the sum of their covalent radii plus 0.1 Å, and hollows of different stacking aren't told apart.", "search": "The learned potential PET-MAD began 18 scans and 40 guesses with the bonds half made, and refined the lowest, which it also tried at 24 other places. Another learned potential climbed from 32 copies of the lowest tops. DFT tried 2 of the lowest paths, and a lower one may exist. Moves between sites and conformers are taken to be faster than the step. One calculator jumped between all these structures, which is the likely cause of any warning on its trajectory's energy.", "known_errors": ["Against 15 barriers of small molecules on Ru, Rh, Ir and NiAl, derived from measurements (three are those of functionals that match molecular beams, one of them RPBE), the mean absolute error was 0.41 eV (46% of the mean size) in rev-vdW-DF2, 0.50 (55%) in r²SCAN+rVV10, 0.35 (39%) in optB88-vdW and 0.16 (18%) in RPBE. On average rev-vdW-DF2 put the 7 from the gas 0.56 eV (77%) too low, the 5 splittings on the surface 0.29 eV (31%) too low and the 3 recombinations 0.28 eV (22%) too high. In rev-vdW-DF2, 29 differences between them of over 0.2 eV (0.87 on average) were 58% off, and 86% had the right sign. So rev-vdW-DF2 missed our pass mark (0.2 eV and 25%, with differences under 50% off and 85% right in sign). RPBE met it. Trends between faces are barely tested. No measured case had a halogen, a precursor or a large ligand, or was on Mo or a silicide.", "A random 162 steps were searched again on PET-MAD alone, about three times as hard and from another seed. In rev-vdW-DF2 its top was over 0.1 eV lower (about 14% of a typical barrier) in 24, and that much higher in 11. Only 10 of the lower ones were converged saddles that lead to the products, and those were at most 0.5 eV lower.", "As a test of the program alone, VASP made r²SCAN+rVV10 single points on the same structures for 1099 steps of smaller fragments without spin. Its barriers differed from our DFT code's by a mean 0.004 eV (0.6% of their mean size), and by at most 0.03."], "outcome": "The top is a saddle that was converged on DFT's forces, with a negative curvature along its mode. DFT relaxations from its two sides gave the structures before and after it. Those could stop at 0.05 eV/Å, so either may be a shelf and no true minimum.", "top_above_the_reactants_eV": {"rev-vdW-DF2": 0.49, "r²SCAN+rVV10": 0.56, "optB88-vdW": 0.5, "RPBE": 0.51, "range": "0.07 eV, 14% of their mean size (0.07 eV without RPBE)"}, "reaction_energy_eV": {"rev-vdW-DF2": -0.2, "r²SCAN+rVV10": -0.19, "optB88-vdW": -0.18, "RPBE": -0.2, "range": "0.02 eV, 10% of their mean size (0.02 eV without RPBE)", "signs": "agree"}, "rates": {"about": "By transition-state theory, at kT/h over the highest in free energy of the top and the two sides, with no tunnelling, diffusion or count of equivalent paths. Where two fragments meet, a constant is per site, and is to be multiplied by both coverages. The adsorbate's atoms vibrate harmonically on a rigid slab, with imaginary modes and those under 50 cm⁻¹ raised to that, which understates the entropy of what is loosely bound.", "°C": [200, 300, 400], "forward": {"rev-vdW-DF2_zero_point_change_to_the_top_eV": -0.09, "rev-vdW-DF2_prefactor_over_the_top_at_300_°C_per_s": "7.7e+12", "log10_rate_constant_per_s": {"rev-vdW-DF2": [8.6, 9.4, 10.0], "r²SCAN+rVV10": [7.8, 8.8, 9.4], "optB88-vdW": [8.5, 9.3, 9.9], "RPBE": [8.4, 9.2, 9.8], "range": [0.8, 0.6, 0.6], "range_without_RPBE": [0.8, 0.6, 0.6]}}, "backward": {"rev-vdW-DF2_zero_point_change_to_the_top_eV": -0.03, "rev-vdW-DF2_prefactor_over_the_top_at_300_°C_per_s": "7.7e+12", "log10_rate_constant_per_s": {"rev-vdW-DF2": [5.8, 7.1, 8.0], "r²SCAN+rVV10": [5.1, 6.5, 7.5], "optB88-vdW": [5.9, 7.2, 8.0], "RPBE": [5.5, 6.9, 7.8], "range": [0.8, 0.7, 0.5], "range_without_RPBE": [0.8, 0.7, 0.5]}}}, "in_rev-vdW-DF2": {"apart": {"PH2*": "P to 1 Co and 1 Si", "H*": "H to 1 Co and 1 Si", "PH*": "P to 1 Co and 2 Si"}, "along_the_path": {"before": {"eV_against_the_top_on_the_structures_mesh": -0.01, "parting_P1–H2_Å": 1.6, "bonded": "P to 1 Co and 1 Si; H to 1 Co"}, "top": {"eV_against_the_top_on_the_structures_mesh": 0.0, "parting_P1–H2_Å": 1.74, "bonded": "P to 1 Co and 1 Si; H to 1 Co"}, "after": {"eV_against_the_top_on_the_structures_mesh": -0.04, "parting_P1–H2_Å": 2.23, "bonded": "P to 1 Co and 1 Si; H to 1 Co and 1 Si"}}, "at_the_top": {"bonds_to_the_slab_Å": {"P1–Si(s)": [2.24], "P1–Co(s)": [2.46], "H2–Co(s)": [1.6]}, "own_bonds_Å": {"P1–H2": 1.74, "P1–H3": 1.44}, "bader_charge_e": -0.54, "bader_charges_e": {"P1": 0.07, "H2": -0.19, "H3": -0.42}, "work_function_eV": {"clean": 5.15, "with_it": 5.01}, "d_band_centre_of_the_bonded_atoms_when_clean_eV": -1.26, "largest_move_of_a_slab_atom_Å": 0.26, "wavenumbers_cm-1": "195i 109 203 314 497 646 834 1498 2218", "structure_Å": "P1 0.00 0.00 1.83; H2 -1.03 1.16 1.06; H3 0.80 1.16 2.14; Co(s) -0.77 0.63 -0.43; Si(s) 1.25 -0.55 0.04"}}, "run_times": ["a search for a fragment's poses with the learned potential PET-MAD (111 atoms): 239 s on 16 vCPUs (Intel Xeon).", "a search for a step's saddles with the learned potential PET-MAD (111 atoms): 706 s on 16 vCPUs (AMD EPYC).", "rev-vdW-DF2 search for a saddle and its ends in our DFT code, with the learned potential PET-MAD choosing the steps (111 atoms): 825 s on 16 vCPUs (AMD EPYC).", "rev-vdW-DF2 relaxation of a slab in our DFT code (108 atoms): 32 s on 16 vCPUs (AMD EPYC).", "rev-vdW-DF2 single point on a slab in our DFT code, with a search for lower electronic states, 3 runs (108 to 111 atoms): 19 to 256 s each on 16 vCPUs (AMD EPYC).", "r²SCAN+rVV10 single point on a slab in our DFT code, with a search for lower electronic states, 2 runs (108 to 111 atoms): 115 to 461 s each on 16 vCPUs (AMD EPYC, Intel Xeon).", "optB88-vdW single point on a slab in our DFT code, with a search for lower electronic states, 2 runs (108 to 111 atoms): 45 to 116 s each on 16 vCPUs (AMD EPYC, Intel Xeon).", "RPBE single point on a slab in our DFT code, with a search for lower electronic states, 2 runs (108 to 111 atoms): 34 to 49 s each on 16 vCPUs (AMD EPYC).", "searches for saddles and their ends with a learned potential, and not DFT (111 atoms): 19 s on one shared H100.", "rev-vdW-DF2 force constants of an adsorbate by finite differences in our DFT code (111 atoms): 291 s on 16 vCPUs (AMD EPYC)."]}